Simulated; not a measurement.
{"formula": "Na2CdGeF8", "space_group": "Cmmm", "property": "electric field gradients and quadrupole couplings", "method": {"name": "r²SCAN", "program": "dft", "known_error": "In our tests on 74 crystals, 83 quadrupole couplings of various elements lay typically 10% from the measured ones, and within 25% four times in five, though small ones can be far off."}, "notes": ["The gradients are for atoms at rest. Vzz is the tensor's principal value of largest size. A coupling is the size of eQVzz/h, for the isotope's tabulated quadrupole moment Q (Stone, IAEA, INDC(NDS)-0833, 2021). A site's number counts its element's sites in the structure's order.", "The remaining notes are on the crystal's structure and ground state.", "The gap of a halide in r²SCAN is typically 25 to 35% too narrow, by our tests."], "structure": {"cell": {"a": 6.861, "b": 7.05, "c": 6.755}, "sites": [["Na", "4k", 0, 0, 0.2558], ["Cd", "2b", 0.5, 0, 0], ["Ge", "2c", 0.5, 0, 0.5], ["F", "4g", 0.2012, 0, 0], ["F", "4h", 0.2388, 0, 0.5], ["F", "8n", 0, 0.3222, 0.3059]], "relaxed_in": "r²SCAN", "starting_structure": "a calculated one from the Alexandria database"}, "values": {"sites": {"Na": {"Vzz_1e21_V_per_m2": 0.53, "asymmetry": 0.65, "Vzz_axis": "along b (towards a neighbouring F)", "isotope": "23Na", "quadrupole_coupling_size_MHz": 1.33, "highest_NQR_line_MHz": 0.709}, "Cd": {"Vzz_1e21_V_per_m2": -22.9, "asymmetry": 0.59}, "Ge": {"Vzz_1e21_V_per_m2": -2.49, "asymmetry": 0.69, "isotope": "73Ge", "quadrupole_coupling_size_MHz": 11.8, "highest_NQR_line_MHz": 1.89}, "F1": {"Vzz_1e21_V_per_m2": 8.07, "asymmetry": 0.02}, "F2": {"Vzz_1e21_V_per_m2": 14.6, "asymmetry": 0.12}, "F3": {"Vzz_1e21_V_per_m2": 12.9, "asymmetry": 0.39}}}, "ground_state": {"method": "r²SCAN", "program": "dft", "energy_above_hull_meV_per_atom": 65, "magnetic_order": "none"}, "run_times": {"this_property": ["r²SCAN single point with electric field gradients (12 atoms, 256 k-points): 20 s on 4 vCPUs (Intel Xeon)."]}}